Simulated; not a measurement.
{"formula": "MgMnSiO4", "space_group": "Pnma", "property": "effective masses", "method": {"name": "r²SCAN+U without spin–orbit coupling or phonons, as the bare bands' conductivity masses, averaged over each edge's carriers at 300 K", "program": "The DFT code and BoltzTraP2 26.3.1"}, "notes": ["A carrier's mass is the harmonic mean over directions.", "The distance to the next band is the least at one k-point, among the states within 0.1 eV of the edge.", "The moments are held in their order, which a real crystal may have lost at 300 K. Another order, even of nearly the same energy, can halve or double a heavy mass.", "These masses can depend strongly on the U, and with the same U two codes differed by a quarter in one of our tests. Real carriers in such a crystal may hop as small polarons, which are left out.", "Coordinates of k are in the reciprocal axes of the conventional cell.", "The remaining notes are on the crystal's structure and ground state.", "In our tests on oxides of divalent Mn or Ni, the gap in r²SCAN with a U was mostly too narrow, by up to 1.8 eV.", "r²SCAN+U can choose the wrong magnetic order, or give one to a crystal that really has none."], "caution": "Some of these results are doubtful; see the notes after them.", "structure": {"cell": {"a": 10.541, "b": 6.136, "c": 4.787}, "sites": [["Mg", "4a", 0, 0, 0], ["Mn", "4c", 0.221, 0.25, 0.4852], ["Si", "4c", 0.4108, 0.25, 0.9212], ["O", "4c", 0.0515, 0.25, 0.7338], ["O", "4c", 0.4159, 0.25, 0.2585], ["O", "8d", 0.1567, 0.537, 0.2766]], "relaxed_in": "r²SCAN+U (U = 1.7 eV on Mn)", "starting_structure": "a calculated one from the Materials Project"}, "values": {"electron_mass_mₑ": 0.43, "electron_masses_by_direction_mₑ": {"along b": 0.42, "along a": 0.43, "along c": 0.44}, "electron_density_of_states_mass_mₑ": 0.42, "effective_density_of_conduction_states_at_300_K_per_cm3": 6.9e+18, "conduction_bottom_at": "Γ", "distance_to_the_next_conduction_band_of_its_spin_eV": 1.26, "hole_mass_mₑ": 18, "hole_masses_by_direction_mₑ": {"along b": 8.7, "along c": 28, "along a": 47}, "hole_density_of_states_mass_mₑ": 17, "effective_density_of_valence_states_at_300_K_per_cm3": 1.8e+21, "valence_top_at": "zone-boundary point k = (0, 0, 0.5)", "distance_to_the_next_valence_band_of_its_spin_eV": 0.0}, "ground_state": {"method": "r²SCAN+U", "program": "dft", "energy_above_hull_meV_per_atom": 0, "magnetic_order": "antiferromagnetic"}, "notes_on_the_results": {"on_the_method": {"known_error": "We have no test on magnets or on bands as narrow as its holes', whose masses depend strongly on the functional and the U, and whose real carriers often hop as small polarons."}}, "run_times": {"this_property": ["r²SCAN+U single point with band energies, 7 runs (28 atoms, 120 k-points, spin-polarised): from 24 s (bands at 1 k-point) to 2.1 min (bands at 320 k-points) on 16 vCPUs (AMD EPYC), summing to 8.5 min.", "BoltzTraP2, band interpolation and Boltzmann transport (28 atoms, 10 bands, 282 irreducible k-points): 11 s on 4 vCPUs (Intel Xeon).", "Together these used 2.3 vCPU-hours."]}}